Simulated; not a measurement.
{"formula": "RbMgFe2Br8", "space_group": "P1", "property": "magnetic ground state among collinear orders", "method": {"name": "r²SCAN+U+rVV10 (U = 2.5 eV on Fe)", "program": "dft", "known_error": "On oxides and halides with a U in our tests, it told rightly whether a magnet has a net moment or is an antiferromagnet in 158 of 184, missed measured ordered moments by 0.3 μB on average, and gave an order to 10 of 11 that really have none. Its competing phases and elements may have used any of our builds. Put on one zero, their energies agreed within 0.13 meV per atom in nine of ten, but about one magnetic run in fifty ended in another state."}, "notes": ["The moments are spins alone, and a site's is that within a sphere whose radius is about 0.4 of its atom's shortest bond.", "A label such as Fe2 counts that element's sites, in the structure's order.", "In our tests on five chlorides and bromides, the gap in r²SCAN with a U was up to 1.5 eV too narrow.", "With a U, an order of the d orbitals can distort a crystal far more than it really does."], "caution": "Some of these results are doubtful; see the notes after them.", "values": {"magnetic_order": "ferrimagnetic", "kind_of_order_is_decided_in_this_method": false, "net_moment_μB_per_formula_unit": 1.0, "magnetisation_T": 0.032, "site_moments_μB": {"Fe2": -3.52, "Fe1": 3.87, "Br5": -0.04, "Br4": 0.17, "Br8": 0.12, "Br7": 0.12, "Br3": 0.12}, "list_of_orders_from_another_structure_or_filling": [{"order": "spins opposed in half of the Fe–Fe pairs at 5.88 Å, all at 5.95 Å and all at 6.24 Å", "energy_meV_per_magnetic_atom": -1.6}, {"order": "spins opposed in half of the Fe–Fe pairs at 5.88 Å, all at 5.95 Å and none at 6.24 Å", "energy_meV_per_magnetic_atom": -1.5}, {"order": "spins opposed in half of the Fe–Fe pairs at 5.88 Å, none at 5.95 Å and none at 6.24 Å", "energy_meV_per_magnetic_atom": -1.4}, {"order": "spins opposed in half of the Fe–Fe pairs at 5.88 Å, none at 5.95 Å and all at 6.24 Å", "energy_meV_per_magnetic_atom": -1.2}, {"order": "spins opposed in all of the Fe–Fe pairs at 5.88 Å, none at 5.95 Å and all at 6.24 Å", "energy_meV_per_magnetic_atom": -1.1}, {"order": "parallel spins", "energy_meV_per_magnetic_atom": 0}, {"order": "the ground state's order (spins opposed in all of the Fe–Fe pairs at 5.88 Å, all at 5.95 Å and all at 6.24 Å)", "energy_meV_per_magnetic_atom": 11.9}]}, "structure": {"cell": {"a": 6.631, "b": 6.66, "c": 9.419, "alpha": 90.17, "beta": 90.55, "gamma": 119.67}, "sites": [["Rb", "1a", 0, 0, 0], ["Mg", "1a", 0.0024, 0.0011, 0.5348], ["Fe", "1a", 0.3327, 0.6645, 0.2754], ["Fe", "1a", 0.6709, 0.337, 0.7627], ["Br", "1a", 0.0239, 0.3374, 0.6827], ["Br", "1a", 0.319, 0.9796, 0.6823], ["Br", "1a", 0.3244, 0.3183, 0.3469], ["Br", "1a", 0.329, 0.6614, 0.0288], ["Br", "1a", 0.6588, 0.3228, 0.0175], ["Br", "1a", 0.6686, 0.6869, 0.681], ["Br", "1a", 0.6795, 0.0039, 0.3466], ["Br", "1a", 0.9945, 0.6751, 0.3455]], "relaxed_in": "r²SCAN+U+rVV10 (U = 2.5 eV on Fe)", "starting_structure": "a calculated one from the Alexandria database"}, "ground_state": {"method": "r²SCAN+U+rVV10", "program": "dft", "energy_above_hull_meV_per_atom": 63}, "notes_on_the_results": {"notes": ["The lowest orders lie so close that the rougher and the final runs rank them differently, so the kind of order isn't decided.", "By their coarse meshes of k-points, the list's energies can be several meV off.", "The runs in the list of orders had another structure, spin state or filling of the orbitals than the ground state, so their energies don't measure the coupling of its spins.", "The crystal's relaxation began in space group P-3 with 12 atoms in the primitive cell, and didn't keep that symmetry.", "Spins are opposed in all of the Fe1–Fe2 pairs at 5.96 Å and in all at 6.00 Å.", "This is the lowest state found from 18 collinear starts. The list's distances and energies, per Fe, are from rougher runs with fewer k-points, on the structure to which parallel spins first relaxed. With the two compared states relaxed and with the full k-points, this state lies 1.2 meV per Fe below parallel spins. The order that is lowest in the list has no final run to set against this one, so the pattern of the opposed spins is in doubt. The list leaves out further states, from −1.2 up.", "This order ends lower than in the list, after a relaxation that shifts atoms by up to 0.17 Å.", "Parallel spins gain 84 meV per Fe by a distortion that changes the crystal's symmetry, to which an opposed order led, and the comparison allows for that.", "The electrons with a U may settle in several states, and this is the lowest that a search found in this cell. The orbitals with a U have less symmetry than the starting structure, and the atoms were free to follow. A run that starts from free atoms' orbitals, with high parallel spins, ends instead in a metal. That lies 34 meV per atom above the lowest state that a search of the orbitals finds, with both on a starting guess that a learned potential had relaxed and DFT hadn't."]}}